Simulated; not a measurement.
{"formula": "LiBaBi", "space_group": "P6_3/mmc", "property": "band gap", "method": {"name": "HSE06, without phonons or spin–orbit coupling, but for the values that name the coupling", "program": "dft", "known_error": "In our tests on 56 compounds of Tl, Pb or Bi, HSE06 without spin–orbit coupling missed the measured gap by 0.5 eV on average, and was usually too wide."}, "notes": ["The change that spin–orbit coupling makes to the gap is from HSE06 made self-consistent with it.", "The gap with the coupling is the one to compare with measurement.", "In our tests on 16 gaps under 4 eV, HSE06 with the coupling was 0.2 eV narrower than measured on average, and it can be 1 eV narrower in an ionic crystal.", "The remaining notes are on the crystal's structure and ground state.", "The ground state's two gaps alone don't show whether spin–orbit coupling has inverted the bands."], "caution": "Some of these results are doubtful; see the notes after them.", "structure": {"cell": {"a": 4.991, "c": 9.181}, "sites": [["Li", "2c", "1/3", "2/3", 0.25], ["Ba", "2a", 0, 0, 0], ["Bi", "2d", "1/3", "2/3", 0.75]], "relaxed_in": "r²SCAN+rVV10", "starting_structure": "a calculated one from the Open Quantum Materials Database"}, "values": {"band_gap_eV": 1.08, "gap_type": "indirect", "valence_top_at": "Γ", "conduction_bottom_at": "M", "least_direct_gap_eV": 1.15, "least_direct_gap_at": "Γ", "band_gap_with_spin_orbit_eV": 0.48, "least_direct_gap_with_spin_orbit_eV": 0.55}, "ground_state": {"method": "r²SCAN+rVV10", "program": "dft", "energy_above_hull_meV_per_atom": 0, "band_gap_eV": 0.92, "band_gap_with_spin_orbit_eV": 0.38, "magnetic_order": "none"}, "notes_on_the_results": {"notes": ["In so narrow a gap the coupling may have inverted the bands, which this calculation doesn't check."]}, "run_times": {"this_property": ["HSE06 single point with band energies (6 atoms, 108 k-points, bands at 1 k-point): 15 s on 16 vCPUs (Intel Xeon).", "HSE06+SOC single point (6 atoms, 108 k-points): 72 s on 16 vCPUs (Intel Xeon).", "Together these used 23 vCPU-minutes."]}}